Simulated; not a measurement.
{"formula": "Na2TlMnCl6", "space_group": "R3", "property": "relaxed structure and formation energy", "method": {"name": "r²SCAN+U+rVV10 (U = 1.7 eV on Mn)", "program": "our DFT code", "known_error": "On oxides and halides with a U in our tests, it missed measured formation enthalpies by 0.03 eV per atom and volumes by 2% on average. Its competing phases and elements may have used any of our builds. Put on one zero, their energies agreed within 0.13 meV per atom in nine of ten, but about one magnetic run in fifty ended in another state."}, "notes": ["A learned potential took the relaxation's first steps, and DFT finished it. No distortion of lower symmetry was looked for, except any that an order of spins or orbitals brings, so the crystal may be unstable against one.", "The values with spin–orbit coupling rest on a further run, with no atom moved and the spins started along c. All the others leave it out. In our tests on six compounds, our DFT code and VASP differed by 0.01 eV per atom on average in the coupling's effect on the formation energy.", "The hull is built from a list of measured and predicted phases of these elements, in the same method. Most of those were relaxed by a learned potential and then loosely by DFT, which in a few left the potential's cell as it was.", "The energies of the metals with a U, and of O₂, F₂ and Cl₂, each have a shift that is fitted to measured formation enthalpies.", "A label such as Na1 counts that element's sites, in the structure's order.", "The formation energy is relative to bcc Na, hcp Tl, Mn's fitted energy and Cl₂'s fitted energy.", "Our list of phases has no other structure of this formula, so none was compared.", "Its gap is called direct or indirect in the zone of the magnetic cell, which is twice as large as the crystal's primitive cell and folds its bands.", "In our tests on five chlorides and bromides, the gap in r²SCAN with a U was up to 1.5 eV too narrow.", "r²SCAN+U+rVV10 can choose the wrong magnetic order, or give one to a crystal that really has none."], "caution": "Some of these results are doubtful; see the notes after them.", "values": {"formation_energy_eV_per_atom": -1.565, "energy_above_hull_meV_per_atom": 60, "band_gap_eV": 0.57, "gap_is_direct": false, "least_direct_gap_eV": 0.78, "density_g_per_cm3": 3.41, "volume_Å3_per_atom": 25.2, "magnetic_order": "antiferromagnetic", "kind_of_order_is_decided_in_this_method": true, "net_moment_μB_per_formula_unit": 0.0, "formation_energy_with_spin_orbit_eV_per_atom": -1.551, "band_gap_with_spin_orbit_eV": 0.57, "dimensions_of_bonding": 3, "is_polar": true, "nearest_neighbours_Å": {"Mn–Cl": 2.4, "Tl–Cl": 2.6, "Na–Cl": 2.63}, "neighbours": {"Na1 and Na2": "6 Cl at 2.72 to 2.86 Å [NaCl₆ octahedron, angles 77 to 110°]", "Na3": "6 Cl (3 at 2.82 and 3 at 2.92 Å) [NaCl₆ octahedron, angles 72 to 100°]", "Na4": "6 Cl (3 at 2.63 and 3 at 2.86 Å) [NaCl₆ octahedron, angles 79 to 105°]", "Tl1": "6 Cl (3 at 2.97 and 3 at 3.16 Å) [TlCl₆ octahedron, angles 80 to 97°]", "Tl2": "6 Cl (3 at 2.60 and 3 at 2.71 Å) [TlCl₆ octahedron, angles 85 to 101°]", "Mn1": "6 Cl (3 at 2.45 and 3 at 2.65 Å) [MnCl₆ octahedron, angles 86 to 96°]", "Mn2": "6 Cl (3 at 2.40 and 3 at 2.78 Å) [MnCl₆ octahedron, uneven bonds, angles 79 to 104°]", "Cl1 and Cl2": "1 Mn at 2.40 to 2.45 Å, 2 Na at 2.63 to 2.92 Å and 1 Tl at 2.97 to 3.16 Å", "Cl3 and Cl4": "1 Tl at 2.60 to 2.71 Å, 1 Mn at 2.65 to 2.78 Å and 2 Na at 2.72 to 2.86 Å"}, "shortest_distances_of_other_pairs_Å": {"Na–Mn": 3.59, "Na–Tl": 3.61}, "lowest_mixture_of_other_formulas": [{"formula": "Na6MnCl8", "space_group": "Fm-3m", "share_of_atoms": 0.5, "formation_energy_eV_per_atom": -2.003, "structure_is_from": "the Materials Project"}, {"formula": "TlMnCl3", "space_group": "Pnma", "share_of_atoms": 0.25, "formation_energy_eV_per_atom": -1.48, "structure_is_from": "the Materials Project"}, {"formula": "TlCl3", "space_group": "C2/m", "share_of_atoms": 0.2, "formation_energy_eV_per_atom": -0.855, "structure_is_from": "the Materials Project"}, {"formula": "MnCl2", "space_group": "R-3m", "share_of_atoms": 0.05, "formation_energy_eV_per_atom": -1.635, "structure_is_from": "the Materials Project"}], "energy_above_that_mixture_meV_per_atom": 60}, "structure": {"cell": {"a": 6.809, "c": 37.653}, "sites": [["Na", "3a", 0, 0, 0], ["Na", "3a", 0, 0, 0.2431], ["Na", "3a", 0, 0, 0.493], ["Na", "3a", 0, 0, 0.7414], ["Tl", "3a", 0, 0, 0.1472], ["Tl", "3a", 0, 0, 0.645], ["Mn", "3a", 0, 0, 0.3975], ["Mn", "3a", 0, 0, 0.897], ["Cl", "9b", 0.0034, 0.292, 0.4359], ["Cl", "9b", 0.016, 0.6722, 0.5369], ["Cl", "9b", 0.041, 0.358, 0.6135], ["Cl", "9b", 0.0474, 0.7098, 0.3567]], "relaxed_in": "r²SCAN+U+rVV10 (U = 1.7 eV on Mn)", "before_relaxation": {"source": "a calculated one from the Alexandria database", "space_group": "P1", "cell": {"a": 6.901, "b": 6.971, "c": 7.466, "alpha": 89.99, "beta": 62.72, "gamma": 62.84}, "sites": [["Na", "1a", 0, 0, 0], ["Na", "1a", 0.0254, 0.4598, 0.4468], ["Tl", "1a", 0.4281, 0.2781, 0.8596], ["Mn", "1a", 0.3977, 0.7858, 0.4096], ["Cl", "1a", 0.215, 0.6109, 0.6391], ["Cl", "1a", 0.2514, 0.7182, 0.206], ["Cl", "1a", 0.5275, 0.0039, 0.2081], ["Cl", "1a", 0.5306, 0.842, 0.6314], ["Cl", "1a", 0.8399, 0.4222, 0.1986], ["Cl", "1a", 0.9632, 0.1623, 0.665]]}}, "notes_on_the_results": {"notes": ["The crystal's relaxation began in space group P1 with 10 atoms in the primitive cell, and ended within 0.03 Å of the higher symmetry of space group R3.", "Through their 6 Cl, Na1 and Na3 each share a face with 1 Mn, edges with 3 Tl, and corners with 6 Na (Na–Cl–Na 120 to 132°) and 3 Mn. Through their 6 Cl, Na2 and Na4 each share a face with 1 Tl, edges with 3 Mn, and corners with 6 Na (Na–Cl–Na 120 to 132°) and 3 Tl. Through its 6 Cl, each Tl shares a face with 1 Na, edges with 3 Na, and corners with 3 Na and 6 Mn. Through its 6 Cl, each Mn shares a face with 1 Na, edges with 3 Na, and corners with 3 Na and 6 Tl.", "Against the structure on which the magnetic orders were first compared, the lowest one's relaxation strains the crystal by up to 2.3% and shifts atoms by up to 0.33 Å.", "Occupations of the d shells' natural orbitals, out of 1 for each spin, with U = 1.7 eV on Mn: Mn1, majority 1.00 × 3, 0.98 × 2 and minority 0.10 × 2, 0.03 × 3; Mn2, majority 1.00 × 3, 0.99 × 2 and minority 0.09 × 2, 0.03 × 3."]}, "run_times": {"relaxation_and_ground_state": ["The learned potential PET-OMat, first guess at the structure, which DFT may not use (10 atoms): 10 s on 4 vCPUs (AMD EPYC).", "Our DFT code, r²SCAN+U+rVV10 single point, 17 runs (spin-polarised): from 12 s (10 atoms, 80 k-points, light settings) to 64 s (40 atoms, 25 k-points, light settings) on 16 vCPUs, summing to 7.5 min.", "Our DFT code, r²SCAN+U+rVV10 search for the lowest filling of the orbitals (10 atoms, 12 k-points, spin-polarised, light settings): 46 s on 4 vCPUs (Intel Xeon).", "Our DFT code, r²SCAN+U+rVV10 relaxation, 9 runs (spin-polarised): from 43 s (20 atoms, 36 k-points, 6 steps) to 20 min (40 atoms, 48 k-points, 16 steps) on 16 vCPUs, summing to 40 min.", "Our DFT code, r²SCAN+U+rVV10 single point with band energies, 4 runs (40 atoms, spin-polarised): from 39 s (16 k-points, bands at 15 k-points) to 4.9 min (48 k-points, bands at 69 k-points) on 16 vCPUs, summing to 13 min.", "Our DFT code, r²SCAN+U+rVV10+SOC single point with band energies (40 atoms, 16 k-points, bands at 15 k-points): 2.6 min on 16 vCPUs (Intel Xeon).", "Together these used 17 vCPU-hours."]}}